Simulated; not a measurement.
{"formula": "TiCu6Zn6", "space_group": "Immm", "property": "relaxed structure and formation energy", "method": {"name": "r²SCAN", "program": "dft", "known_error": "On alloys and other crystals with few anions or none in our tests, it missed measured formation enthalpies by 0.05 eV per atom and volumes by 1.5% on average. Its competing phases and elements may have used any of our builds. Put on one zero, their energies agreed within 0.13 meV per atom in nine of ten, but about one magnetic run in fifty ended in another state."}, "notes": ["A learned potential took the relaxation's first steps, and DFT finished it. No distortion of lower symmetry was looked for, except any that an order of spins or orbitals brings, so the crystal may be unstable against one.", "The hull is built from a list of measured and predicted phases of these elements, in the same method. Most of those were relaxed by a learned potential and then loosely by DFT, which in a few left the potential's cell as it was.", "In our tests the cohesive energies of 22 transition metals missed by 0.4 eV per atom on average, and a compound carries its elements' errors in proportion.", "The states at the Fermi level are averaged over about 0.1 eV.", "A label such as Cu1 counts that element's sites, in the structure's order.", "The formation energy is relative to ω-Ti (lower in r²SCAN than its usual form), fcc Cu and hcp Zn.", "Our list of phases has no other structure of this formula, so none was compared.", "r²SCAN can give a metal moments that are too large, or that the real one lacks, and can choose the wrong order."], "structure": {"cell": {"a": 4.832, "b": 8.361, "c": 8.522}, "sites": [["Ti", "2a", 0, 0, 0], ["Cu", "4h", 0, 0.2716, 0.5], ["Cu", "8k", 0.25, 0.25, 0.25], ["Zn", "4g", 0, 0.3391, 0], ["Zn", "4i", 0, 0, 0.3447], ["Zn", "4j", 0.5, 0, 0.1873]], "relaxed_in": "r²SCAN", "before_relaxation": {"source": "a calculated one from the Alexandria database", "space_group": "Immm", "cell": {"a": 4.939, "b": 8.441, "c": 8.607}, "sites": [["Ti", "2a", 0, 0, 0], ["Cu", "4h", 0, 0.2682, 0.5], ["Cu", "8k", 0.25, 0.25, 0.25], ["Zn", "4g", 0, 0.3363, 0], ["Zn", "4i", 0, 0, 0.3409], ["Zn", "4j", 0.5, 0, 0.1814]]}}, "values": {"formation_energy_eV_per_atom": -0.091, "energy_above_hull_meV_per_atom": 50, "cohesive_energy_eV_per_atom": 2.93, "band_gap_eV": 0.0, "states_at_fermi_level_per_eV_per_atom": 0.39, "unenhanced_sommerfeld_coefficient_mJ_per_K2_per_mol_of_atoms": 0.92, "density_g_per_cm3": 7.92, "volume_Å3_per_atom": 13.24, "magnetic_order": "antiferromagnetic", "kind_of_order_is_decided_in_this_method": true, "net_moment_μB_per_formula_unit": 0.0, "dimensions_of_bonding": 3, "is_polar": false, "nearest_neighbours_Å": {"Cu–Cu": 2.42, "Cu–Zn": 2.47, "Ti–Zn": 2.84}, "neighbours": {"Ti": "8 Zn (2 at 2.84, 4 at 2.90 and 2 at 2.94 Å) and 12 Cu (4 at 3.08 and 8 at 3.22 Å)", "Cu1": "4 Cu at 2.46 Å, 6 Zn (2 at 2.49, 2 at 2.59 and 2 at 2.63 Å) and 2 Ti at 3.08 Å [distorted icosahedron]", "Cu2": "4 Cu (2 at 2.42 and 2 at 2.46 Å), 6 Zn (2 at 2.47, 2 at 2.55 and 2 at 2.56 Å) and 2 Ti at 3.22 Å [icosahedron]", "Zn1": "6 Cu (4 at 2.56 and 2 at 2.59 Å), 7 Zn (1 at 2.69, 2 at 2.98 and 4 at 3.07 Å) and 1 Ti at 2.84 Å", "Zn2": "6 Cu (4 at 2.55 and 2 at 2.63 Å), 7 Zn (1 at 2.65, 2 at 2.76 and 4 at 3.07 Å) and 1 Ti at 2.94 Å", "Zn3": "6 Cu (4 at 2.47 and 2 at 2.49 Å), 4 Zn (2 at 2.76 and 2 at 2.98 Å) and 2 Ti at 2.90 Å"}, "lowest_mixture_of_other_formulas": [{"formula": "Cu3Zn", "space_group": "Pm-3m", "share_of_atoms": 0.453, "formation_energy_eV_per_atom": -0.076, "structure_is_by_analogy": true}, {"formula": "Cu5Zn8", "space_group": "I-43m", "share_of_atoms": 0.316, "formation_energy_eV_per_atom": -0.126, "structure_is_from": "the Materials Project"}, {"formula": "TiZn2", "space_group": "P6_3/mmc", "share_of_atoms": 0.231, "formation_energy_eV_per_atom": -0.29, "structure_is_from": "the Materials Project"}], "energy_above_that_mixture_meV_per_atom": 50}, "run_times": {"relaxation_and_ground_state": ["The learned potential PET-MAD, first guess at the structure, which DFT may not use (13 atoms): 11 s on 4 vCPUs (Intel Xeon).", "r²SCAN single point, 2 runs (13 atoms): 15 s (48 k-points, spin-polarised) and 19 s (256 k-points, light settings) on 4 vCPUs (Intel Xeon).", "r²SCAN single point, 6 runs (spin-polarised): from 6 s (13 atoms, 256 k-points, light settings) to 90 s (26 atoms, 128 k-points, light settings) on 16 vCPUs, summing to 4.0 min.", "r²SCAN relaxation, 3 runs (spin-polarised): from 21 s (13 atoms, 500 k-points, 4 steps) to 40 s (26 atoms, 250 k-points, 4 steps) on 16 vCPUs, summing to 93 s.", "r²SCAN single point (26 atoms, 250 k-points, spin-polarised): 12 min on 32 vCPUs (Intel Xeon).", "r²SCAN relaxation (26 atoms, 250 k-points, spin-polarised, 4 steps): 12 min on 32 vCPUs (Intel Xeon).", "r²SCAN single point with band energies (26 atoms, 250 k-points, bands at 137 k-points, spin-polarised): 3.0 min on 16 vCPUs (Intel Xeon).", "Together these used 16 vCPU-hours."]}}